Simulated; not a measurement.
{"formula": "La4Cu3O4S4", "space_group": "I-42m", "property": "relaxed structure and formation energy", "method": {"name": "r²SCAN", "program": "dft", "known_error": "On compounds other than oxides and halides in our tests, it missed measured formation enthalpies by 0.06 eV per atom and volumes by 1.6% on average. Its competing phases and elements may have used any of our builds. Put on one zero, their energies agreed within 0.13 meV per atom in nine of ten, but about one magnetic run in fifty ended in another state."}, "notes": ["A learned potential took the relaxation's first steps, and DFT finished it. No distortion of lower symmetry was looked for, except any that an order of spins or orbitals brings, so the crystal may be unstable against one.", "The hull is built from a list of measured and predicted phases of these elements, in the same method. Most of those were relaxed by a learned potential and then loosely by DFT, which in a few left the potential's cell as it was.", "In our tests the cohesive energies of 22 transition metals missed by 0.4 eV per atom on average, and a compound carries its elements' errors in proportion.", "The states at the Fermi level are averaged over about 0.1 eV.", "A label such as Cu1 counts that element's sites, in the structure's order.", "Our list of phases has no other structure of this formula, so none was compared.", "r²SCAN binds monovalent Cu in oxides too weakly against divalent Cu and the metal, by about 0.1 eV for each Cu atom in our test against measurement. So it makes Cu₂O unstable against CuO and Cu, though the real one is stable."], "structure": {"cell": {"a": 5.663, "c": 16.633}, "sites": [["La", "8i", 0.2491, 0.2491, 0.1745], ["Cu", "2a", 0, 0, 0], ["Cu", "4c", 0, 0.5, 0], ["O", "4d", 0, 0.5, 0.25], ["O", "4e", 0, 0, 0.2511], ["S", "8i", 0.2459, 0.2459, 0.9241]], "relaxed_in": "r²SCAN", "before_relaxation": {"source": "a calculated one, made by putting other elements into a structure from the Materials Project or the Crystallography Open Database and relaxing it with the learned potential PET-OMat", "space_group": "I-42m", "cell": {"a": 5.644, "c": 16.897}, "sites": [["La", "8i", 0.2478, 0.2478, 0.1748], ["Cu", "2a", 0, 0, 0], ["Cu", "4c", 0, 0.5, 0], ["O", "4d", 0, 0.5, 0.25], ["O", "4e", 0, 0, 0.2519], ["S", "8i", 0.2465, 0.2465, 0.9224]]}}, "values": {"formation_energy_eV_per_atom": -2.39, "energy_above_hull_meV_per_atom": 11, "cohesive_energy_eV_per_atom": 5.76, "band_gap_eV": 0.0, "states_at_fermi_level_per_eV_per_atom": 0.43, "unenhanced_sommerfeld_coefficient_mJ_per_K2_per_mol_of_atoms": 1.01, "density_g_per_cm3": 5.84, "volume_Å3_per_atom": 17.78, "magnetic_order": "none", "dimensions_of_bonding": 3, "is_polar": false, "nearest_neighbours_Å": {"Cu–S": 2.34, "La–O": 2.36}, "neighbours": {"La": "4 O (3 at 2.36 and 1 at 2.37 Å) and 4 S (2 at 3.25 and 2 at 3.30 Å)", "Cu1": "4 S at 2.34 Å and 4 Cu at 2.83 Å [CuS₄ tetrahedron, angles 107 to 115°]", "Cu2": "4 S at 2.37 Å and 2 Cu at 2.83 Å [CuS₄ tetrahedron, angles 105 to 116°]", "O1": "4 La at 2.36 Å", "O2": "4 La (2 at 2.36 and 2 at 2.37 Å)", "S": "3 Cu (1 at 2.34 and 2 at 2.37 Å) and 4 La (2 at 3.25 and 2 at 3.30 Å)"}, "shortest_distances_of_other_pairs_Å": {"La–Cu": 3.52, "La–La": 3.79}, "lowest_mixture_of_other_formulas": [{"formula": "LaCuOS", "space_group": "P4/nmm", "share_of_atoms": 0.533, "formation_energy_eV_per_atom": -2.268, "structure_is_from": "the Materials Project"}, {"formula": "La2O2S", "space_group": "P-3m1", "share_of_atoms": 0.333, "formation_energy_eV_per_atom": -3.46, "structure_is_from": "the Materials Project"}, {"formula": "CuS", "space_group": "R-3m", "share_of_atoms": 0.133, "formation_energy_eV_per_atom": -0.293, "structure_is_from": "our own calculations"}], "energy_above_that_mixture_meV_per_atom": 11}, "notes_on_the_results": {"notes": ["Through its 4 O and 4 S, La shares faces with 4 La, edges with 4 La and 3 Cu, and corners with 4 La and 6 Cu. Through its 4 S, Cu1 shares edges with 4 La and 4 Cu, and corners with 8 La. Through its 4 S, Cu2 shares edges with 4 La and 2 Cu, and corners with 8 La and 4 Cu (Cu–S–Cu 116°).", "The formation energy is relative to double hcp La, fcc Cu, O₂ molecules and orthorhombic S₈.", "The CuS in the mixture lies 8 meV per atom below a measured form, which is in space group P6_3/mmc (COD 9009723).", "The relaxed crystal is itself among the listed phases, one built by analogy with a form of Ce₄Cu₃O₄S₄.", "No lower state came from starting with parallel spins."]}, "run_times": {"relaxation_and_ground_state": ["The learned potential PET-MAD, first guess at the structure, which DFT may not use (15 atoms): 13 s on 4 vCPUs (AMD EPYC).", "r²SCAN single point, 5 runs (15 atoms): from 17 s (200 k-points, light settings) to 33 s (200 k-points, spin-polarised, light settings) on 4 vCPUs, summing to 2.2 min.", "r²SCAN relaxation (15 atoms, 147 k-points, 5 steps): 16 s on 16 vCPUs (AMD EPYC).", "r²SCAN single point with band energies (15 atoms, 200 k-points, bands at 87 k-points): 94 s on 4 vCPUs (Intel Xeon Platinum 8488C).", "Together these used 20 vCPU-minutes."]}}